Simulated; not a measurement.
{"formula": "Sc5N4", "space_group": "R-3m", "property": "plasma frequency and Fermi velocity", "method": {"name": "r²SCAN", "program": "The DFT code and BoltzTraP2 26.3.1", "known_error": "In our tests on 28 metals, its plasma frequencies missed the measured ones by 13% in the median and were mostly too high, most of all in the magnets Fe and FeSn, at 1.7 and 2.6 times the measured."}, "notes": ["BoltzTraP2 interpolated the bands from 512 irreducible k-points. The sums over the Fermi surface are at 300 K, without spin–orbit coupling. The plasma frequency is Drude's, unscreened. All electrons are taken to have one mean free path λ, which isn't calculated. Correlations that make electrons heavier are left out."], "values": {"plasma_frequency_eV": 2.38, "rms_fermi_velocity_1e5_m_per_s": 3.18, "resistivity_times_mean_free_path_1e-16_ohm_m2": 31.3, "lowest_plasma_frequency_eV": 1.25, "highest_plasma_frequency_eV": 2.78, "resistivity_times_mean_free_path_along_best_axis_1e-16_ohm_m2": 23.7, "resistivity_times_mean_free_path_along_worst_axis_1e-16_ohm_m2": 87.8}, "structure": {"cell": {"a": 3.203, "c": 39.28}, "sites": [["Sc", "3a", 0, 0, 0], ["Sc", "6c", 0, 0, 0.2045], ["Sc", "6c", 0, 0, 0.3976], ["N", "6c", 0, 0, 0.1008], ["N", "6c", 0, 0, 0.2999]], "relaxed_in": "r²SCAN", "starting_structure": "a calculated one, made by putting other elements into a structure from the Materials Project or the Crystallography Open Database and relaxing it with the learned potential PET-OMat"}, "ground_state": {"method": "r²SCAN", "program": "dft", "energy_above_hull_meV_per_atom": 16, "magnetic_order": "none"}, "notes_on_the_results": {"notes": ["The plasma frequency is 2.78 eV in the ab plane and 1.25 along c, with a root mean square of 2.38.", "The resistivity times λ is 23.7 × 10⁻¹⁶ Ω m² in the ab plane and 87.8 along c, with a harmonic mean of 31.3."]}, "run_times": {"this_property": ["r²SCAN single point with band energies, 2 runs (9 atoms, 400 k-points): 12 s (bands at 72 k-points) and 16 s (bands at 165 k-points) on 4 vCPUs (AMD EPYC).", "r²SCAN single point with band energies, 3 runs (9 atoms, 400 k-points): from 7 s (bands at 320 k-points) to 11 s (bands at 512 k-points) on 16 vCPUs (AMD EPYC), summing to 26 s.", "BoltzTraP2, band interpolation and Boltzmann transport, 3 runs (9 atoms, 3 bands): from 4 s (72 irreducible k-points) to 4 s (512 irreducible k-points) on 4 vCPUs, summing to 12 s.", "Together these used 9.6 vCPU-minutes."]}}